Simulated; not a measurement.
{"formula": "Hf5Nb", "space_group": "P-62m", "property": "optical response and colour of a metal", "method": {"name": "r²SCAN", "program": "dft", "known_error": "In our tests on 21 metals, its reflectance near 633 nm missed the measured one by 4 percentage points in the median, but by 19 to 28 in copper, TiN and AuAl₂, and in an earlier test by 38 in VN."}, "notes": ["The spectrum is that of independent particles, without local fields or spin–orbit coupling. The free electrons' damping isn't calculated, but taken as 0.1 eV. The transitions between bands are smeared by 0.1 eV, and their lifetimes, which would smooth peaks and dips, are left out.", "A reflectance is a flat surface's at normal incidence, and the colour is that of its mirror reflection in daylight. They and ε are means over polarisations. The film is free-standing and has that mean ε, and the sunlight is AM1.5G. The sphere is far smaller than the wavelength, and a value for a range is a mean over photon energy.", "The lowest plasmon is taken as the first energy at which ε₁ rises through zero with an ε₂ under 2, or under 5 if that zero is sharp. The strongest peak of energy loss can lie far higher. Over 8 eV ε₁ often grazes zero, so the plasmon can be many eV wide, and another zero could have counted. Its energy hasn't been tested against measurement."], "values": {"unscreened_plasma_energy_of_free_electrons_eV": 3.3, "least_unscreened_plasma_energy_over_polarisations_eV": 3.09, "polarisation_of_plasmon_and_onset": "along c", "lowest_plasmon_eV": 9.45, "interband_onset_eV": null, "reflectance_percent": {"450 nm": 58, "550 nm": 61, "633 nm": 57, "650 nm": 57}, "permittivity_at_633_nm": {"ε1": 3.5, "ε2": 29}, "interband_ε2": {"0.5 eV": 47, "0.75 eV": 33, "1 eV": 35, "1.25 eV": 32, "1.5 eV": 33, "2 eV": 30, "3 eV": 17, "5 eV": 7.5}, "colour_CIELAB": {"L*": 82, "a*": -3, "b*": 2, "C*": 3}, "sunlight_absorbed_by_an_opaque_piece_percent": 40, "daylight_through_a_10_nm_film_percent": 16, "width_of_hyperbolic_range_eV": 0.0, "absorption_of_a_small_sphere_in_water_um2_per_um3": {"400 to 700 nm": 12, "700 to 1350 nm": 3.9}, "mean_interband_ε2_from_800_to_2500_nm": 34}, "structure": {"cell": {"a": 5.468, "c": 5.018}, "sites": [["Hf", "2c", "1/3", "2/3", 0], ["Hf", "3g", 0.3237, 0, 0.5], ["Nb", "1a", 0, 0, 0]], "relaxed_in": "r²SCAN", "starting_structure": "a calculated one from the Open Quantum Materials Database"}, "ground_state": {"method": "r²SCAN", "program": "dft", "energy_above_hull_meV_per_atom": 86, "magnetic_order": "none"}, "notes_on_the_results": {"notes": ["The free electrons' plasma energy is 3.30 eV (3.1 across c and 3.7 along c). The plasmon is given for light polarised along c, where the crystal conducts best. That polarisation's ε₁ first rises through zero at 0.59 eV, but with an ε₂ of 55 that is too damped to count as a plasmon. The lowest zero that is sharp, or has little loss, is the plasmon at 9.45 eV.", "For light polarised along c, the ε₂ of the transitions between bands is already over 1 at 0.3 eV, the lowest energy that is looked at, so no onset is given. A clear window, in which it stays under 1 just above the plasmon, is looked for only where the plasmon lies under 5 eV.", "At 633 nm, depending on the polarisation, it reflects 55% across c and 63% along c, a contrast of 8 points.", "The absorption of a small sphere of it in water has no strong, clear peak between 0.5 and 5 eV, but rises to 70 μm² per μm³ by 5 eV. The sphere's plasmon needs ε₁ near −3.5 and a small ε₂.", "From 2.00 eV to 2.45 eV, ε₁ is negative for one polarisation and positive for another, and that is the widest of several such stretches. But to count as hyperbolic it has to be larger in size than ε₂ in both, and no such range is 0.05 eV wide. Within that stretch it comes nearest at 2.24 eV, where ε is 3.9 + 25i across c and −18 + 31i along c."]}, "run_times": {"this_property": ["r²SCAN single point with independent-particle optics (6 atoms, 576 k-points, 143 bands, k·p interpolation between the k-points): 1.9 min on 4 vCPUs (Intel Xeon)."]}}